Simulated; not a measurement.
{"formula": "ScPtSb", "space_group": "F-43m", "property": "point defect", "of": {"defect": "O on Sb's site"}, "method": {"name": "r²SCAN supercell at one k-point, searched from several starting structures in PBEsol, corrected for its size, and set against HSE06's band edges", "program": "VASP 6.6.1, with our DFT code for the band edges and the permittivity, and pydefect 0.10.1 for the correction", "known_error": "Twenty donors' levels were 0.15 eV from measured ones on average, but the seven deeper than 0.1 eV were 0.4 off and the worst 1.4; formation energies were 0.5 eV off for Schottky and Frenkel pairs, nearly all in halides, and a like calculation of neutral oxygen vacancies was 0.8 eV off."}, "notes": ["O₂ is taken as no richer than at 1000 K and 1 bar, and all else is at 0 K.", "The remaining notes are on the crystal's structure and ground state.", "With spin–orbit coupling a gap in r²SCAN is usually too narrow, so it needn't be nearer the real one than the gap without."], "caution": "Some of these results are doubtful; see the notes after them.", "values": {"host_band_gap_eV": 0.94, "stable_charges": [0, -1, -2, -3], "transition_levels": [{"charges": "0/-1", "above_valence_band_eV": 0.02, "below_conduction_band_eV": 0.92, "kind": "shallow acceptor"}, {"charges": "-1/-2", "above_valence_band_eV": 0.41, "below_conduction_band_eV": 0.52}, {"charges": "-2/-3", "above_valence_band_eV": 0.64, "below_conduction_band_eV": 0.3}], "formation_energy_with_fermi_level_at_valence_band_top_eV": {"0": 5.06, "-1": 5.08, "-2": 5.49, "-3": 6.13}, "formation_energy_with_fermi_level_in_mid_gap_eV": 4.55, "growth_for_these_energies": {"favours_the_defect": "most", "chemical_potentials_from_elements_at_0_K_eV": {"O": -4.53, "Sb": -0.53}, "in_equilibrium_with": ["solid Sc₂O₃ from the Materials Project", "solid ScPt₃ from the Materials Project"]}, "unpaired_electrons": {"-1": 0, "-2": 1, "-3": 2}, "capture_of_a_carrier": {"charge_before": -1, "captures": "electron", "zero_phonon_line_eV": 0.53, "relaxation_energy_eV": 0.11, "mean_phonon_energy_meV": 35, "huang_rhys_factor": 3.1, "classical_barrier_to_nonradiative_capture_eV": 0.4, "emission_peak_if_radiative_eV": 0.42, "emission_width_at_300_K_eV": 0.19}}, "structure": {"cell": {"a": 6.352}, "sites": [["Sc", "4a", 0, 0, 0], ["Pt", "4c", 0.25, 0.25, 0.25], ["Sb", "4b", 0.5, 0.5, 0.5]], "relaxed_in": "r²SCAN", "starting_structure": "a calculated one from the Materials Project"}, "ground_state": {"method": "r²SCAN", "program": "our DFT code", "energy_above_hull_meV_per_atom": 0, "magnetic_order": "none"}, "notes_on_the_results": {"notes": ["Charges from +1 to −3 were calculated, in a supercell of 48 atoms whose images lie 11.0 Å apart. There, at one mean-value k-point, away from Γ, VASP relaxed 21 defect structures with PBEsol, and then, with r²SCAN, the best at each charge that the defect held. A relaxation stops, often at its first step in the second functional, once it is predicted to gain under 4 meV more in the first or 8 meV in the second, and that gain is counted. One that runs out of steps may have up to 50 meV left. The size correction (after Kumagai and Oba) uses a static permittivity of 18.7.", "Aligned by the mean electrostatic potential, HSE06's valence-band top lies 0.06 eV below r²SCAN's, and its conduction-band bottom 0.12 eV above r²SCAN's, whose gap is 0.76 eV with the supercell's settings. These values leave out spin–orbit coupling, which narrows the ground state's gap by 0.16 eV. Unless it is said below, a deep level stays put while those edges move, so its depth changes by that edge's shift.", "The level (0/−1) is shallow: no deeper state of its hole was found by a search that began in PBEsol, and a hydrogen-like model with a calculated band mass of 0.54 free-electron masses binds it by roughly 0.021 eV.", "At a charge of −1, it has 3 Sc at 2.06 Å, where Sb had 4 Pt at 2.75 Å and 6 Sc at 3.18 Å (of which 3 Sc are now 4.37 Å away and 4 Pt are now 2.98 to 4.42 Å away), and lies 1.7 Å off the site. At a charge of −2, with one unpaired electron and 55% of the atoms' spin on three Sc and one Pt, it has 3 Sc at 2.00 to 2.06 Å, where Sb had 4 Pt at 2.75 Å and 6 Sc at 3.18 Å (of which 3 Sc are now 4.41 to 4.48 Å away and 4 Pt are now 3.00 to 4.54 Å away), and lies 1.8 Å off the site. At a charge of −3, with two unpaired electrons, it has 3 Sc at 2.00 to 2.03 Å, where Sb had 4 Pt at 2.75 Å and 6 Sc at 3.18 Å (of which 3 Sc are now 4.50 to 4.52 Å away and 4 Pt are now 3.05 to 4.66 Å away), and lies 1.9 Å off the site.", "At a charge of −1 the defect can capture an electron from the conduction-band bottom, which frees 0.53 eV. The atoms then move, by 1.3 amu^½ Å in mass-weighted distance, and give 0.11 eV to phonons, so the emission peaks at 0.42 eV. Of that relaxation, 0.03 eV is the correction for the cell's size, mostly for the ions' polarisation beyond it. The motion and its forces are only those within the cell. By the forces that set off that motion, the phonons' mean energy is 35 meV, and so the Huang–Rhys factor is 3.1. That makes the band 0.15 eV wide at half its height in the cold, and 0.19 eV at 300 K. The two states' parabolas cross 0.40 eV up, which is the classical barrier to capture without light. Any error in HSE06's gap passes into these energies. Stiff modes rule the phonons' mean energy, so the Huang–Rhys factor is a lower bound. In our tests in GaN, this method's emission peaks were 0.15 to 0.9 eV too low.", "This method can miss carriers that trap themselves on low-spin Co in its oxides, so it may miss one on Pt here, and a shallow level may in truth be deep. That near the conduction-band bottom, and at so high a charge, (−2/−3) may not lie in the gap at all, given the error of the correction for the cell's size.", "With the Fermi level at the valence-band top, the formation energy is 5.46 eV at a charge of +1. By these runs that charge is never stable, and in a larger cell the defect may not keep it.", "The charge −2 is stable by only 0.11 eV, which is within this method's error, so it may not be stable at all. Each charge's spin was chosen in PBEsol, at a k-point that splits degenerate levels, so a higher one may be the true one. Only the nearest neighbours are listed, so longer bonds may be left out.", "The remaining notes are on the crystal's structure and ground state.", "Without spin–orbit coupling, a narrow gap in r²SCAN of a compound of Sb, Te, Hg or Tl can be too wide as well as too narrow."]}, "run_times": {"this_property": ["Our DFT code, r²SCAN single point (3 atoms, 5×5×5 k-mesh): 4 s on 4 vCPUs (Intel Xeon).", "Our DFT code, HSE06 single point (3 atoms, 6×6×6 k-mesh): 6 s on 16 vCPUs (AMD EPYC).", "Our DFT code, r²SCAN single point with band energies (3 atoms, 7×7×7 k-mesh, bands at 4 k-points): 6 s on 4 vCPUs (AMD EPYC).", "Our DFT code, r²SCAN DFPT Γ-point phonons, permittivity and Born charges with their ground state (3 atoms, 7×7×7 k-mesh, further k-points of its own for the field's response): 21 s on 4 vCPUs (Intel Xeon).", "pydefect, finite-size charge corrections, 25 runs: 1 to 3 s each on 4 vCPUs (AMD EPYC), summing to 52 s.", "Its runs, timed or not, include those on the perfect crystal, and any on an element, but not those behind its hull of competing phases."]}}